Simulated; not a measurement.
{"fragment": "Ni(Me-amd)2", "formula": "NiC8H18N4", "covered_by": "CH3CH(CH2)CH3*, 3 in the cell, or 1.8 a nm²", "abbreviations": {"CH3CH(CH2)CH3": "isobutyl, C4H9", "Me-amd": "N,N'-dimethylacetamidinate, C4H9N2"}, "face": "NiAl(110)", "about": "Part of a network of reactions for the thermal atomic layer deposition of NiAl on itself. The slab was cut from the crystal at rev-vdW-DF2's lattice (a = 2.881 Å), and is 6.2 Å thick, with its lowest 50% of atoms held and Al and Ni outermost. In rev-vdW-DF2 it had the lowest surface energy of 8 endings of 5 low-index faces that aren't polar, each in its smallest cell, at chemical potentials midway between those of the film's equilibria with its two neighbouring solids. In rev-vdW-DF2's tests of this slab with Cl, CO and an adatom, a finer k-mesh than the energies' moved an energy of adsorption by up to 0.02 eV (1.2%), a wider cell (where the site was the same) by 0.01 eV (1.1%), and more held layers by 0.04 eV (2.9%), where the percentages are of those energies' mean size.", "method": "Plane-wave PAW DFT in our DFT code. rev-vdW-DF2 made the structures and vibrations, from starts that learned potentials proposed, and r²SCAN+rVV10, optB88-vdW and RPBE are single points on those structures. optB88-vdW is close kin to rev-vdW-DF2, so their agreement shows little. RPBE has no dispersion, so it binds large fragments too weakly, to the slab and to each other. A star marks what is adsorbed. Energies are electronic, with no zero-point energy unless they say so. PET-MAD ran with D3 dispersion. The slab is Al56Ni56, with its lowest 56 atoms held, in a cell of 1.64 nm² by 27.5 Å, with a dipole correction. Its k-mesh is 2×2 shifted for structures and 3×3 for energies, which are extrapolated from a Gaussian smearing of 0.2 eV. Each energy had a search for lower electronic states. rev-vdW-DF2's also tested for a magnet, and the other methods have spin only where it found one. In a bond or a structure the slab's atoms are marked (s) and the layer's (l), and z is from the slab's highest atom under the layer alone. Atoms count as bonded within 1.22 times the sum of their covalent radii plus 0.1 Å, and hollows of different stacking aren't told apart. Wavenumbers are with the slab held still, so by the reduced mass the stretch of a bond to one of its atoms is too low, by up to about half where that atom is much the lighter. The layer is held still too, so the stretch of a heavy atom's bond to one of its light atoms can be several times too low. The layer's copies are spectators, and whatever the equation names is added to them. Every structure has that same count, which stay whole on the slab but are arranged anew, and its energy is taken against the layer alone, as its own search arranged it, which needn't be the lowest way. What is added can squeeze the spectators into the rest of a small cell, which can cost more than on a wide face at this coverage. Only a metal atom that is added, bare or in a complex, may bond to spectators, and not if one of its ligands is their like. Any other bond to one counts as another species, and so as another step. Whether such a layer would form, or last at a process's temperature, isn't tested here.", "the_layer_alone_in_rev-vdW-DF2": {"copies_by_their_bonds": {"C to 1 Al": 2, "C to 1 Al and 1 Ni": 1}}, "known_errors": ["Against 9 binding energies of H, O and small molecules on Ru, Rh and Ir, derived from measurements, the mean absolute error was 0.33 eV (29% of the mean size) in rev-vdW-DF2, 0.49 (43%) in r²SCAN+rVV10, 0.33 (29%) in optB88-vdW and 0.29 (25%) in RPBE. In rev-vdW-DF2, all of them were too strong. RPBE's error is mostly that of NH₃ and two alkanes, which it binds too weakly or not at all. In rev-vdW-DF2, 7 differences between them of over 0.2 eV (0.61 on average) were 25% off, and 100% had the right sign. So rev-vdW-DF2 missed our pass mark (0.2 eV and 25%, with differences under 50% off and 85% right in sign). Trends between faces are barely tested. No measured case had a halogen, a precursor or a large ligand, or was on Mo or a compound.", "In all 26 whole reactions that were checked against tabulated enthalpies (of metal halides, carbonyls and RuO₄), all four methods put the way from the gaseous precursor to the film too far uphill, by a mean 1.6 to 1.9 eV a molecule (47% to 57% of the mean size). Their spread doesn't show this error, and how it's shared among the steps is unknown.", "That check is of clean faces. Among spectators only two values were checked, water's binding among O on Ru and CO's barrier to burning among O on Rh (with 0.44 of a layer, against the measured 0.5), and the mean absolute error was 0.18 eV (20% of the mean size) in rev-vdW-DF2, 0.33 (37%) in r²SCAN+rVV10, 0.18 (21%) in optB88-vdW and 0.27 (30%) in RPBE. These are too few for a pass.", "A lower arrangement may exist. A fragment that is no step's reactant has seldom had such a start.", "Of 161 random states and tops on covered faces, a search twice as long from another seed found one lower by over 0.1 eV for 29 (18%), by 1.12 eV at most, and only a higher one for 25. It found one for 1 of the 2 that had none.", "In 14 random cases with no spin in the narrower cells, VASP's r²SCAN+rVV10 gave the saddles' heights over their two ends within 0.008 eV of this program's on average (1.0% of their mean size), and 0.04 eV at worst."], "search": "The learned potential PET-MAD relaxed 56 starts, and then 32 changes to the lowest. The starts brought the free molecule down onto the layer or into a hole in it, or took its poses from the clean face, so a lower form may lie behind a barrier. One more had DFT's state on the clean face, held while the spectators settled. Another learned potential relaxed the lowest again. DFT relaxed 7 of the proposed structures. The given state is from one that was taken from the path of a step.", "reaction": "Ni(Me-amd)2(g) → Ni(Me-amd)2*", "its_energy_eV": {"covered": {"rev-vdW-DF2": -3.35, "r²SCAN+rVV10": -3.15, "optB88-vdW": -3.86, "signs": "agree"}, "clean": {"rev-vdW-DF2": -3.33, "r²SCAN+rVV10": -3.45, "optB88-vdW": -3.51, "RPBE": -0.98}}, "rise_from_the_clean_face_eV": {"rev-vdW-DF2": -0.02, "r²SCAN+rVV10": 0.31, "optB88-vdW": -0.35, "signs": "differ"}, "entrance": "PET-MAD pressed the molecule through the layer onto the slab and lifted it off in several ways, and DFT relaxed only the highest point of the lowest one or two, with the height of its centre held and springs that keep its bonds from stretching far, which can raise it. A point whose layer then moved by over 0.8 Å is passed over, so the easiest way in may be lower. It lay 6.5 Å from the slab, and at -0.15 eV against the free molecule in rev-vdW-DF2. So no clear barrier over the gas was seen, but the potential may hide one further in. The layer moved by up to 0.5 Å in that relaxation, so a point further in may lie higher.", "in_rev-vdW-DF2": {"bonded": "Ni to 2 Al and 2 Ni; N to 1 Al (×3)", "bonded_on_the_clean_face": "Ni to 2 Al and 2 Ni; N to 1 Al (×4)", "bonds_to_the_slab_Å": {"Ni1–Al(s)": [2.33, 2.77], "Ni1–Ni(s)": [2.35, 2.52], "N6–Al(s)": [1.95], "N21–Al(s)": [1.99], "N27–Al(s)": [2.01]}, "own_bonds_Å": {"C2–N6": 1.47, "N6–C7": 1.35, "C7–C8": 1.51, "Ni1–N12": 1.91, "C7–N12": 1.32, "N12–C13": 1.46, "C17–N21": 1.47, "N21–C22": 1.33, "C22–C23": 1.51, "Ni1–N27": 2.23, "C22–N27": 1.36, "N27–C28": 1.48}, "bader_charge_e": -1.73, "bader_charges_e": {"Ni1": -0.12, "C2": 0.31, "N6": -1.34, "C7": 1.01, "C8": 0.01, "N12": -1.13, "C13": 0.33, "C17": 0.32, "N21": -1.32, "C22": 0.99, "C23": 0.02, "N27": -1.31, "C28": 0.31}, "work_function_eV": {"the_layer_alone": 4.25, "with_it": 3.56}, "to_the_nearest_spectators_Å": ["H14–H(l) 2.01", "H5–H(l) 2.04", "H16–H(l) 2.43"], "structure_Å": "Ni1 0.00 0.00 1.55; C2 -2.44 -3.57 3.01; H3 -2.72 -3.23 4.03; H4 -3.34 -3.49 2.39; H5 -2.17 -4.64 3.07; N6 -1.39 -2.72 2.44; C7 -0.42 -2.29 3.28; C8 -0.08 -3.10 4.51; H9 -0.37 -2.58 5.44; H10 -0.58 -4.08 4.51; H11 1.00 -3.27 4.56; N12 0.26 -1.19 3.02; C13 1.40 -0.86 3.87; H14 1.80 0.12 3.57; H15 1.11 -0.79 4.94; H16 2.22 -1.59 3.78; C17 -4.37 -0.16 2.95; H18 -4.09 -1.21 3.16; H19 -5.29 -0.17 2.35; H20 -4.61 0.34 3.90; N21 -3.33 0.55 2.20; C22 -2.27 0.98 2.88; C23 -2.16 0.67 4.35; H24 -2.43 -0.38 4.54; H25 -2.84 1.30 4.94; H26 -1.14 0.83 4.72; N27 -1.28 1.68 2.26; C28 -0.38 2.47 3.12; H29 -0.95 3.15 3.77; H30 0.27 3.08 2.48; H31 0.28 1.85 3.75; Al(s) -1.22 2.16 0.31; Al(s) 1.19 -1.15 -0.10; Ni(s) 1.00 1.36 -0.33; Ni(s) -1.29 -0.32 -0.39; Al(s) -1.23 -2.67 0.49; Al(s) -3.55 0.55 0.23; H(l) 2.52 1.37 2.17; H(l) -1.22 -6.27 2.31; H(l) 3.47 -2.60 1.96"}, "run_times": ["a search for a fragment's layers with the learned potential PET-MAD (255 atoms): 14,221 s on 16 vCPUs (Intel Xeon).", "anneals by molecular dynamics, and relaxations with a learned potential, and not DFT (151 atoms): 78 s on one shared H100.", "relaxations with a learned potential, and not DFT, 2 runs (151 to 182 atoms): 2 s each on one shared H100.", "rev-vdW-DF2 relaxation of a slab in our DFT code, 12 runs (151 to 182 atoms): 219 to 3,938 s each on 16 vCPUs (AMD EPYC, Intel Xeon).", "rev-vdW-DF2 single point on a slab in our DFT code, with a search for lower electronic states, 5 runs (151 to 182 atoms): 80 to 860 s each on 16 vCPUs (AMD EPYC, Intel Xeon).", "a search for a fragment's poses with the learned potential PET-MAD (143 atoms): 3,121 s on 16 vCPUs (AMD EPYC).", "a search for a fragment's poses among spectators with the learned potential PET-MAD (182 atoms): 2,370 s on 16 vCPUs (AMD EPYC).", "a search for spectators' places around a held fragment with the learned potential PET-MAD (182 atoms): 296 s on 16 vCPUs (AMD EPYC).", "r²SCAN+rVV10 single point on a slab in our DFT code, with a search for lower electronic states, 4 runs (151 to 182 atoms): 375 to 1,090 s each on 16 vCPUs (AMD EPYC, Intel Xeon).", "optB88-vdW single point on a slab in our DFT code, with a search for lower electronic states, 4 runs (151 to 182 atoms): 144 to 321 s each on 16 vCPUs (AMD EPYC, Intel Xeon).", "RPBE single point on a slab in our DFT code, with a search for lower electronic states, 4 runs (151 to 182 atoms): 81 to 195 s each on 16 vCPUs (AMD EPYC, Intel Xeon).", "a run of our DFT code that needed more memory, 3 runs (151 to 182 atoms): 841 to 1,328 s each on 16 vCPUs (Intel Xeon).", "rev-vdW-DF2 single point on a slab in our DFT code, with a search for lower electronic states, 3 runs (151 to 182 atoms): 298 to 774 s each on 32 vCPUs (AMD EPYC, Intel Xeon).", "rev-vdW-DF2 force constants of an adsorbate by finite differences in our DFT code, 6 runs (182 atoms): 1,298 to 4,040 s each on 16 vCPUs (Intel Xeon).", "rev-vdW-DF2 relaxation with a molecule's height held in our DFT code, with the learned potential PET-MAD choosing the steps, 2 runs (182 atoms): 765 to 3,195 s each on 16 vCPUs (Intel Xeon)."]}